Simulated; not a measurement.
{"formula": "Ga7Al2", "space_group": "P-31m", "property": "electric field gradients and quadrupole couplings", "method": {"name": "r²SCAN", "program": "dft", "known_error": "In our tests on 74 crystals, 83 quadrupole couplings of various elements lay typically 10% from the measured ones, and within 25% four times in five, though small ones can be far off."}, "notes": ["The gradients are for atoms at rest. Vzz is the tensor's principal value of largest size. A coupling is the size of eQVzz/h, for the isotope's tabulated quadrupole moment Q (Stone, IAEA, INDC(NDS)-0833, 2021). A site's number counts its element's sites in the structure's order."], "caution": "Some of these results are doubtful; see the notes after them.", "values": {"sites": {"Ga1": {"Vzz_1e21_V_per_m2": 2.31, "asymmetry": 0.0, "isotope": "69Ga", "quadrupole_coupling_size_MHz": 9.56, "highest_NQR_line_MHz": 4.78}, "Ga2": {"Vzz_1e21_V_per_m2": -0.97, "asymmetry": 0.65, "isotope": "69Ga", "quadrupole_coupling_size_MHz": 4.02, "highest_NQR_line_MHz": 2.15}, "Al": {"Vzz_1e21_V_per_m2": 0.45, "asymmetry": 0.0, "Vzz_axis": "along c", "isotope": "27Al", "quadrupole_coupling_size_MHz": 1.58, "highest_NQR_line_MHz": 0.475}}}, "structure": {"cell": {"a": 5.02, "c": 7.12}, "sites": [["Ga", "1a", 0, 0, 0], ["Ga", "6k", 0.3367, 0, 0.3311], ["Al", "2c", "1/3", "2/3", 0]], "relaxed_in": "r²SCAN", "starting_structure": "a calculated one from the Alexandria database"}, "ground_state": {"method": "r²SCAN", "program": "dft", "energy_above_hull_meV_per_atom": 126, "magnetic_order": "none"}, "notes_on_the_results": {"notes": ["By Löwdin's projections, Al's p orbital along the axis of Vzz holds 0.60 electrons, and the two across it 0.63 each on average. These counts move charge from anions to cations, so they compare only between sites with like neighbours, and to about 0.03 electron. In our tests an imbalance of under 0.2 electron followed the gradient poorly.", "At Ga1 and Ga2, a coarser mesh of k-points may change the gradient by up to a quarter, or by 0.04 × 10²¹ V/m² where it is small."]}, "run_times": {"this_property": ["r²SCAN single point with electric field gradients, 2 runs (9 atoms): 8 s (1,296 k-points) and 14 s (3,072 k-points) on 16 vCPUs (AMD EPYC).", "r²SCAN single point (9 atoms, 700 k-points): 15 s on 4 vCPUs (AMD EPYC).", "Together these used 6.9 vCPU-minutes."]}}